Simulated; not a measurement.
{"title": "Selective deposition: the packing of a layer of SiMe₂(NMe₂)₂ [bis(dimethylamino)dimethylsilane] on amorphous WO₃ with 4.1 OH per nm² (a model of tungsten's native oxide)", "series": [{"series": "Selective deposition: a layer of SiMe₂(NMe₂)₂ [bis(dimethylamino)dimethylsilane] on each surface", "what_changes": "the surface"}, {"series": "Selective deposition: a layer of each inhibitor on amorphous WO₃ with 4.1 OH per nm² (a model of tungsten's native oxide)", "what_changes": "the inhibitor"}], "layer": "a layer of SiC₄H₁₃N from SiMe₂(NMe₂)₂, held by Si–O bonds, in place of some of the face's H", "equation": "SiMe₂(NMe₂)₂ + 2 H* → SiC₄H₁₃N* + C₂H₇N", "notation": "A star marks what is bound to the surface.", "method": {"slab": "The slab is a free film of fixed area, which a learned potential quenched from the melt, gave three split water molecules on top, and annealed. r²SCAN+rVV10 then relaxed it, and found no lower form in three anneals of 2 ps from 700 K. Its lower part is held, and its back is bare. For this record DFT relaxed all but the 41 held atoms of the slab's 105 (W₂₄H₆O₇₅), in a periodic cell of 13.00 by 13.00 Å at 120° (1.46 nm²) that is 30 Å high.", "dft": "Plane-wave PAW DFT, with a cutoff of 540 eV (around which the plane waves fade out), the Γ point alone, Gaussian smearing of 0.01 eV and a dipole correction. Each gas is one molecule in a box, at the same cutoff. Structures were converged on r²SCAN+rVV10's own forces, nearly always to 0.04 eV/Å, and to 0.1 unless a doubt says otherwise, by our optimiser, in which a learned potential only chooses the next point. Each energy is then a single point with a search for lower electronic states, magnetic ones included. The values in HSE06-D3(BJ), optB88-vdW, rev-vdW-DF2 and ωB97M-V are such single points on r²SCAN+rVV10's structures, and not those methods' own minima or saddles.", "form": "Its form is the product of a first reaction on the clean face: exchange of its NMe₂ with the face's O–H, in whose relaxed product other bonds changed too (H–N formed). Our rule on r²SCAN+rVV10's rates picked it as the likeliest to last, of the forms that were calculated.", "search": "Molecules were added one at a time, from 260 starts in all, which the potential PET-MAD (PET-MAD-S 1.6, learned from r²SCAN without spin), with D3(BJ) added, relaxed and ranked. In that search each took the lowest site that was left, and the earlier ones kept theirs, though DFT may have preferred other sites at each coverage. The best were also annealed from 450 K with a second learned potential. At each listed coverage DFT took a few steps from the best few of each search, and relaxed the lowest. A lower packing may exist.", "lower_forms": "In r²SCAN+rVV10, the search for a precursor's reactions on this layer found the cell with 2 molecules 0.09 eV lower and the layer with a hole 0.11 eV lower. DFT relaxed each such form, in which molecules or protons have moved. The energies below are the lowest forms', but the structures, their other properties and the run times are the first search's."}, "known_errors": ["This method's transition states missed our check against measurements: r²SCAN+rVV10 put 18 of 19, mostly of small molecules on silicon and metals, lower against the gas than experiments do, and was off by 0.38 eV on average (76% of their mean size, or 3.7 decades in a rate at 250 °C), and rev-vdW-DF2 by 0.30 eV (59%). A second check judged r²SCAN+rVV10's mean errors by pass marks that we fixed beforehand. Its measurements are mostly of small molecules, and its desorptions mostly of weakly bound ones, near 200 K. The 55 free-energy barriers to desorption from metals were 22% off, mostly too high, which passes, but is no better than guessing one value for all (rev-vdW-DF2 was 30% off, mostly too low, and misses). Without Au and Ag r²SCAN+rVV10's error is 32%, which would miss. The 31 on bare oxides and graphite were 18% off, which passes (rev-vdW-DF2 was 29% off, and misses). The 20 prefactors of desorption were 1.5 decades off, mostly too high, which only just passes, but is no better than guessing one value for all. The 16 free-energy barriers to a first reaction on metals were 26% off, mostly too low, which misses (rev-vdW-DF2 was 26% off, mostly too low, and misses). The 14 free-energy barriers to a layer's decomposition on metals were 51% off, mostly too high, which misses, and is no better than guessing one value for all (rev-vdW-DF2 was 50% off, and misses). The worst was four times too high, in a perfect layer that left its fragments no free site, and 3 more layers gave no value. The 10 chances that a precursor reacts at a collision were 4.2 decades off, too high in 8, which misses, and is no better than guessing one value for all (rev-vdW-DF2 was 4.0 decades off, too high in 8, and misses). About half of those references are our estimates from the dose that saturates a face, whereas the calculation is for its best site. The 12 chances that H₂ or CH₄ reacts at a collision with a metal were 1.6 decades off, too high in 12, which passes (rev-vdW-DF2 was 1.0 decades off, too high in 10, and passes). The 43 full layers' densities were 27% off, which misses. On metals the outcome was right for 42 of 43 molecules that react on heating, and 18 of 27 that leave whole, which misses. Another 5 of its slowest cases hadn't ended. No rate was checked for a precursor of Mo, Ru or Hf, on a native oxide, or for any precursor on a layer.", "Of 30 random early layers that were searched again, twice as hard and from another seed, 28 (nine on conductors) were compared in r²SCAN+rVV10, as the other two had since been given another form. The full layer's count changed in 10 (36%), by one molecule in seven and by two in three, so its density is rough. At the same coverage the mean energy of adding moved by 0.05 eV on average (4% of its mean size), either way. The first molecule's moved by over 0.1 eV in five, and by 0.69 eV (32%) at most.", "This is one patch of 1.5 nm² of one glass, whose sites differ from each other and from other patches'. All of its W is W(VI), where a real native oxide has lower oxides and the metal beneath it, which can take or give electrons.", "Every molecule takes one form, that of the first on the clean face, and counts only if it lies about as close to the face as that. Later reactions, such as further bonds to the face or cross-links, are left out, as are the barriers to adding each molecule. The cell holds a whole number of molecules, so the density comes in steps of 0.68 per nm². A real layer has disorder and gaps that so small a cell can't show.", "Energies are electronic ones, extrapolated to no smearing, with no zero-point, thermal or entropy terms and no spin–orbit coupling. They hold for this slab and coverage, and the slab's size wasn't varied for this case.", "These are calculated steps on ideal slabs, and no forecast of whether or where a film grows, even where the methods agree. A rule that we built on such steps called 22 of 50 published cases of selective deposition rightly (44%), where always saying “no selectivity” gets 25."], "doubts": ["Some of these results are doubtful; see the notes after them."], "coverages": {"about": "An energy of adding is the equation's, for each molecule that was added since the row before, and is negative where that is favourable. Heights are those of each molecule's top atom above the clean face's four highest heavy atoms. The hidden share and the widest opening (a circle's diameter) are of the molecules' van der Waals spheres, seen from straight above. The spacing is the mean distance to the nearest molecule's foot. Charges are Bader's, for each molecule's largest fragment. All but the energies are r²SCAN+rVV10's.", "in_order": [{"molecules": 0, "per_nm2": 0.0, "protons_on_the_face": {"O–H": 6}, "dipole_e_Å": 0.36, "levels_from_the_vacuum_eV": {"highest_filled": -8.19, "lowest_empty": -5.36}}, {"molecules": 1, "per_nm2": 0.7, "energy_of_adding_eV": {"r²SCAN+rVV10": -1.74, "rev-vdW-DF2": -1.69, "optB88-vdW": -1.92, "HSE06-D3(BJ)": -1.88, "ωB97M-V": -1.75}, "bonds_to_the_face": {"Si–O": {"for_each_molecule": 1.0, "mean_Å": 1.61}}, "hydrogen_bonds": {"its N–H to the face's O": {"for_each_molecule": 1.0, "mean_Å": 1.88}}, "heights_Å": [3.1], "spacing_Å": 13.0, "hidden_share": 0.27, "widest_opening_Å": 8.2, "charge_e": 1.77, "protons_on_the_face": {"O–H": 4}, "dipole_e_Å": 1.39, "levels_from_the_vacuum_eV": {"highest_filled": -6.81, "lowest_empty": -4.1}}, {"molecules": 2, "per_nm2": 1.4, "bonds_to_the_face": {"Si–O": {"for_each_molecule": 1.0, "mean_Å": 1.6}}, "hydrogen_bonds": {"its N–H to the face's O": {"for_each_molecule": 1.0, "mean_Å": 1.68}}, "heights_Å": [2.9, 3.5], "spacing_Å": 5.2, "hidden_share": 0.52, "widest_opening_Å": 5.2, "charge_e": 1.72, "protons_on_the_face": {"O–H": 2}, "dipole_e_Å": 2.25, "levels_from_the_vacuum_eV": {"highest_filled": -5.82, "lowest_empty": -3.07}}, {"molecules": 3, "per_nm2": 2.0, "is": "the full layer", "bonds_to_the_face": {"Si–O": {"for_each_molecule": 1.0, "mean_Å": 1.6}}, "hydrogen_bonds": {"its N–H to the face's O": {"for_each_molecule": 1.0, "mean_Å": 1.87}}, "heights_Å": [2.9, 3.1, 3.3], "spacing_Å": 5.5, "hidden_share": 0.79, "widest_opening_Å": 2.8, "charge_e": 1.71, "dipole_e_Å": 2.57, "levels_from_the_vacuum_eV": {"highest_filled": -5.32, "lowest_empty": -2.69}}]}, "full_layer": {"criterion": "By our own criterion the layer is full once further molecules would each gain over 1.1 eV less than the first, on average. That includes 0.1 eV, as its first molecule lies deeper than in the separate calculation on the clean face. The rest is, roughly and within bounds of our own, how much more weakly a molecule could bind and still be taken up and stay at 200 °C.", "molecules": 3, "per_nm2": 2.0, "beyond": "The search saw no open site left of the sort that this form needs.", "count_by_each_method_among_the_listed_coverages": {"r²SCAN+rVV10": 3, "rev-vdW-DF2": 2, "optB88-vdW": 2, "HSE06-D3(BJ)": 2, "ωB97M-V": 3}}, "values": [{"quantity": "the energy of adding the first molecule", "eV": {"r²SCAN+rVV10": -1.74, "rev-vdW-DF2": -1.69, "optB88-vdW": -1.92, "HSE06-D3(BJ)": -1.88, "ωB97M-V": -1.75}, "agreement": "The slab's 5 methods with dispersion agree on the sign, and span 0.23 eV, or 13% of r²SCAN+rVV10's value."}, {"quantity": "the mean energy of adding a molecule, up to the full layer", "eV": {"r²SCAN+rVV10": -1.34, "rev-vdW-DF2": -1.18, "optB88-vdW": -1.45, "HSE06-D3(BJ)": -1.34, "ωB97M-V": -1.43}, "agreement": "The slab's 5 methods with dispersion agree on the sign, and span 0.27 eV, or 20% of r²SCAN+rVV10's value."}], "notes": ["HSE06-D3(BJ)'s values are less sure, since the program warned of the clean slab, the cell with 1 molecule, the cell with 2 molecules, the cell with 3 molecules and the layer with a hole (dispersion reference change)."], "structure": {"about": "The full layer as r²SCAN+rVV10 relaxed it, in Å, without the hydrogens on carbon. The vacuum lies along +z.", "cell_in_the_plane": [[13.0, 0.0], [-6.5, 11.26]], "molecules": ["H 4.74 2.89 16.66; Si 6.06 0.98 17.34; C 6.69 0.95 19.10; C 5.51 -0.71 16.89; C 4.52 2.98 18.64; N 4.60 2.18 17.40; C 3.27 1.57 17.11", "H 8.86 5.67 16.92; Si 10.27 4.19 17.97; C 12.01 4.34 18.59; C 9.09 3.40 19.13; C 10.65 6.75 17.02; N 9.59 5.89 17.62; C 8.88 6.58 18.73", "H 3.89 9.21 16.78; Si 2.68 7.34 17.64; C 3.42 6.29 18.98; C 0.89 7.62 18.04; C 5.00 8.83 18.46; N 3.68 8.94 17.75; C 2.91 10.06 18.34"], "atoms_of_the_face_that_they_are_bonded_to": "O 2.93 6.72 16.18; O 10.19 3.56 16.51; O 7.03 1.68 16.27"}, "notes_on_the_results": {"doubts": ["A lone molecule's first product reacted further as DFT relaxed it, and the layer is of what it became. In a crowded layer that might not happen.", "D3's coefficients for W switch near these structures, by a step of about 0.13 eV for each such atom, so HSE06-D3(BJ)'s values are less sure."]}, "run_times": ["search for a layer's packing with the learned potential PET-MAD and D3(BJ), 4 runs (124 to 181 atoms): 4 to 635 s each on 32 vCPUs (AMD EPYC).", "r²SCAN+rVV10 relaxation, with the learned potential PET-MAD choosing the steps, 4 runs (105 to 139 atoms): 28 to 321 s each on 16 vCPUs (AMD EPYC).", "r²SCAN+rVV10 single point, with a search for lower electronic states, 6 runs (105 to 156 atoms): 121 to 161 s each on 16 vCPUs (AMD EPYC).", "anneals by molecular dynamics, and relaxations with a learned potential, and not DFT, 3 runs (122 to 156 atoms): 135 to 172 s each on one shared H100.", "r²SCAN+rVV10 start of a relaxation, with the learned potential PET-MAD choosing the steps, 15 runs (122 to 156 atoms): 66 to 210 s each on 16 vCPUs (AMD EPYC).", "r²SCAN+rVV10 relaxation of a molecule in the DFT code, with the learned potential PET-MAD choosing the steps, 2 runs (10 to 27 atoms): 32 to 41 s each on 8 vCPUs (AMD EPYC).", "r²SCAN+rVV10 single point of a molecule in the DFT code, with a search for lower electronic states, 2 runs (10 to 27 atoms): 32 to 43 s each on 8 vCPUs (AMD EPYC).", "search for a layer's weakest molecule with the learned potential PET-MAD and D3(BJ) (162 atoms): 85 s on 16 vCPUs (Intel Xeon).", "rev-vdW-DF2 single point, with a search for lower electronic states, 5 runs (105 to 156 atoms): 58 to 90 s each on 16 vCPUs (AMD EPYC).", "optB88-vdW single point, with a search for lower electronic states, 5 runs (105 to 156 atoms): 62 to 86 s each on 16 vCPUs (AMD EPYC).", "HSE06-D3(BJ) single point, with a search for lower electronic states, 5 runs (105 to 156 atoms): 17 to 19 s each on one H200.", "ωB97M-V single point, with a search for lower electronic states, 5 runs (105 to 156 atoms): 48 to 67 s each on one H200.", "rev-vdW-DF2 single point of a molecule in the DFT code, with a search for lower electronic states, 2 runs (10 to 27 atoms): 23 to 36 s each on 8 vCPUs (AMD EPYC).", "optB88-vdW single point of a molecule in the DFT code, with a search for lower electronic states, 2 runs (10 to 27 atoms): 24 to 37 s each on 8 vCPUs (AMD EPYC).", "HSE06-D3(BJ) single point of a molecule in the DFT code, with a search for lower electronic states (27 atoms): 10 s on one H200.", "ωB97M-V single point of a molecule in the DFT code, with a search for lower electronic states (27 atoms): 15 s on one H200.", "HSE06-D3(BJ) single point of a molecule in the DFT code, with a search for lower electronic states (10 atoms): 27 s on 8 vCPUs (AMD EPYC).", "ωB97M-V single point of a molecule in the DFT code, with a search for lower electronic states (10 atoms): 65 s on 8 vCPUs (AMD EPYC)."]}